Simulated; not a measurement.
{"formula": "Cs3NaAu2P2", "space_group": "Pm", "property": "spin–orbit splittings at the band edges", "method": {"name": "r²SCAN with spin–orbit coupling", "program": "dft", "known_error": "In our tests on 11 semiconductors with no atom heavier than tellurium, r²SCAN's split-off energies were typically 5% under the measured ones (in Carrier and Wei, arXiv:cond-mat/0403409), while its gaps are usually too narrow, and its spin splittings have had only one test against measurement (Sakano et al., arXiv:1205.3005)."}, "notes": ["The bands, and so the gap, were made self-consistent with spin–orbit coupling, with no atom moved.", "Coordinates of k are in the reciprocal axes of the conventional cell."], "caution": "The crystal's structure or ground state is in some doubt; see the notes after the results.", "structure": {"cell": {"a": 6.457, "b": 6.25, "c": 6.582, "beta": 105.96}, "sites": [["Cs", "1a", 0, 0, 0], ["Cs", "1a", 0.3366, 0, 0.6447], ["Cs", "1b", 0.6436, 0.5, 0.9299], ["Na", "1b", 0.3703, 0.5, 0.3403], ["Au", "2c", 0.8044, 0.2441, 0.4467], ["P", "1a", 0.5553, 0, 0.2221], ["P", "1b", 0.0653, 0.5, 0.6242]], "relaxed_in": "r²SCAN+rVV10", "starting_structure": "a calculated one from the Open Quantum Materials Database"}, "values": {"r²SCAN_gap_without_the_coupling_eV": 0.99, "r²SCAN_gap_with_the_coupling_eV": 0.93, "valence_top_at": "near k = (0, 0.15, 0)", "conduction_bottom_at": "near k = (0, 0.02, 0)", "valence_spin_splitting_meV": 40, "conduction_spin_splitting_meV": 13, "conduction_spin_splitting_coefficient_α_eV_Å": 0.32}, "ground_state": {"method": "r²SCAN+rVV10", "program": "dft", "energy_above_hull_meV_per_atom": 54, "magnetic_order": "none"}, "notes_on_the_results": {"notes": ["Without the coupling, neither edge is a threefold level that lies clear of the other bands, so no split-off energy is given.", "Spins at the valence edge: the band's two branches lie 40 meV apart. The edge lies 0.147 Å⁻¹ from Γ, where time reversal makes them meet, and 89 meV higher than the band there. That is more than the splitting, so the edge has been moved by something else, and no linear coefficient describes it. Close to Γ the band's branches part by 2αk, with α of 0.32 eV Å along [0 1 0], 0.26 roughly along [2 0 1], and next to nothing at right angles to both, which doesn't count as the edge's.", "Spins at the conduction edge: the band's two branches lie 13 meV apart. The edge lies 0.021 Å⁻¹ from Γ, where time reversal makes them meet, and 1.8 meV lower than the band there. Near Γ they part by 2αk, with a linear coefficient α of 0.32 eV Å along [0 1 0], 0.11 along [2 0 1], and next to nothing at right angles to both. The spins mix Rashba's pattern with Dresselhaus's. Their component along any one axis makes up at most 89% of their squared length, with each direction of k weighted by its splitting squared. Rashba's pattern makes up 27% of the spins' squared length, with the same weights.", "The remaining notes are on the crystal's structure and ground state.", "At its size, the gap in r²SCAN+rVV10 is typically 20 to 40% too narrow, by our tests, and can be under half the real one."]}, "run_times": {"this_property": ["r²SCAN single point, 2 runs (8 atoms): 20 s (36 k-points) and 52 s (144 k-points) on 4 vCPUs (Intel Xeon).", "r²SCAN single point with band energies, 3 runs (8 atoms, 36 k-points): from 21 s (bands at 10 k-points) to 39 s (bands at 86 k-points) on 4 vCPUs (Intel Xeon), summing to 94 s.", "r²SCAN+SOC single point with band energies (8 atoms, 36 k-points, with a search for the band edges over many further k-points): 32 s on 16 vCPUs (Intel Xeon).", "Together these used 20 vCPU-minutes."]}}